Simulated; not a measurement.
{"molecule": "ZrF2Cl", "what": "The cross section and rate for the ionisation of chlorodifluorozirconium by electrons, with its polarisability, in the gas", "formula": "ClF2Zr", "about": "Each species is calculated as one molecule in vacuum, in its lowest form found. Molecules are chosen to fill series, and some have never been made.", "series": ["The ions of MF2Cl, in the gas", "The ions of ZrClX2, in the gas", "The ions of ZrF2X, in the gas", "The ions of ZrFₙCl, in the gas", "The ions of ZrF₃₋ₙClₙ, in the gas", "The ions of ZrF2Clₙ, in the gas"], "method": {"structure": "The lowest form found of the neutral, a doublet, from starts that the learned potential OrbMol-v2 proposed. It was relaxed in ωB97X-D3(BJ), in PySCF.", "cross_section": "The binary-encounter-Bethe (BEB) model of Kim and Rudd (Phys. Rev. A 50, 3954), a formula with no fitted constant, on the binding and kinetic energies of Hartree–Fock orbitals from PySCF 2.15.1. Those are in def2-TZVP. The level with the largest share (100%) of the orbital that ωB97X-D3(BJ)'s ion lacks is moved to ωB97M-V's vertical ionisation energy, as is any that lies above that, and the others keep Hartree–Fock's energies, which are often too deep. The rates depend strongly on those levels, so they're rougher than the peak. It's the total over all the ions that a collision gives, but leaves out excitation followed by autoionisation. Orbitals of like energies are listed together. Atoms beyond Ne have that basis uncontracted, and SBKJC core potentials, after Huo and Kim (Chem. Phys. Lett. 319, 576). Ionisation from those cores is left out.", "on_G₀W₀'s_levels": "The same sum, on ωB97X-D3(BJ)'s orbitals in that basis, with their binding energies from PySCF's G₀W₀ (density-fitted, by analytic continuation), and with no level moved. Each estimates a band of the photoelectron spectrum, without spin–orbit coupling, though beyond about 20 eV a real band often breaks up into satellites. Levels that DFT puts deeper than 40 eV only keep DFT's energies, and are marked so. A level's make-up is Löwdin's, in the free atoms' orbitals. Each spin has levels of its own, which only roughly stand for the ion's multiplets.", "dipole_and_polarisability": "ωB97M-V without its VV10 term, in PySCF, with all electrons in x2c-TZVPPall and diffuse functions. The polarisability is the electronic part alone, from the dipole in small static fields."}, "checks_against_measurements": ["On 1 measured peak cross section of a transition metal's compound, BEB on Hartree–Fock's levels is off by 0.30 Å² (2.0%), but that is too few to judge. BEB on G₀W₀'s levels is off by 9.7%.", "The rates, and the cross sections away from the peak, aren't checked.", "On 23 measured first photoelectron bands of transition metals' compounds (mostly closed shells), G₀W₀ is off by a mean of 0.25 eV (2.6%) and at most 0.7 eV, which passes the limit of 5% that was set beforehand. Their deeper levels aren't checked.", "On 16 measured polarisabilities (of hydrides, halides, three metallocenes and OsO4), ωB97M-V is off by a mean of 0.31 Å³ (3.6%), which passes the limit of 6% that was set beforehand, as do its trends. It had no case like this one, so this counts as unchecked."], "vertical_ionisation_energy_eV": {"ωB97M-V": 8.15, "PBE0-D3(BJ)": 8.19, "r²SCAN-D4": 8.12, "B2GP-PLYP-D3(BJ)": 8.16, "CCSD(T)": 8.17}, "Hartree–Fock_orbitals_[binding_eV,kinetic_eV,electrons]": [[9.2, 31.5, 1, "moved to the ionisation energy"], [13.0, 22.7, 4], [13.9, 27.9, 2], [17.2, 82.0, 4], [17.5, 78.8, 4], [18.2, 80.3, 4], [29.1, 16.1, 2], [39.6, 86.0, 2], [40.7, 81.5, 1], [41.0, 89.6, 1], [41.7, 42.1, 1], [43.6, 40.5, 1], [44.1, 65.4, 1], [44.6, 57.3, 1], [45.4, 62.8, 2], [70.3, 27.7, 2], [715.0, 1013.4, 4]], "BEB_cross_section_Å²": {"10 eV": 0.206, "12 eV": 0.416, "15 eV": 1.07, "20 eV": 2.7, "30 eV": 5.34, "50 eV": 7.69, "70 eV": 8.46, "100 eV": 8.57, "200 eV": 7.25, "500 eV": 4.5, "1000 eV": 2.8}, "its_peak": {"eV": 88, "Å²": 8.61}, "BEB_rate_coefficient_for_Maxwellian_electrons_m³_per_s": {"kT = 2 eV": {"value": 2.6e-16, "with_the_methods'_highest_and_lowest_ionisation_energies": [2.5e-16, 2.6e-16]}, "kT = 3 eV": {"value": 1.7e-15, "with_the_methods'_highest_and_lowest_ionisation_energies": [1.7e-15, 1.7e-15]}, "kT = 5 eV": {"value": 1e-14, "with_the_methods'_highest_and_lowest_ionisation_energies": [1e-14, 1e-14]}, "kT = 10 eV": {"value": 5.4e-14, "with_the_methods'_highest_and_lowest_ionisation_energies": [5.4e-14, 5.4e-14]}}, "on_G₀W₀'s_levels": {"G₀W₀_levels_[binding_eV,kinetic_eV,electrons,make-up]": [[8.1, 30.5, 1, "67% Zr 4d, 28% Zr 5s"], [12.4, 23.8, 4, "92% Cl 3p"], [13.1, 31.4, 2, "82% Cl 3p"], [15.1, 83.3, 4, "96% F 2p"], [15.4, 78.0, 4, "88% F 2p"], [16.0, 79.8, 4, "86% F 2p"], [24.6, 16.1, 2, "90% Cl 3s"], [34.7, 101.3, 2, "76% F 2s"], [35.6, 103.3, 2, "81% F 2s"], [38.0, 41.7, 1, "100% Zr 4p"], [39.1, 45.2, 1, "86% Zr 4p"], [39.2, 42.7, 2, "94% Zr 4p"], [40.0, 49.2, 1, "77% Zr 4p"], [40.1, 48.5, 1, "78% Zr 4p", "DFT's"], [62.2, 27.8, 2, "98% Zr 4s", "DFT's"], [673.6, 1012.9, 4, "100% F 1s", "DFT's"]], "BEB_cross_section_Å²": {"10 eV": 0.218, "12 eV": 0.434, "15 eV": 1.32, "20 eV": 3.47, "30 eV": 6.43, "50 eV": 9.04, "70 eV": 9.84, "100 eV": 9.88, "200 eV": 8.26, "500 eV": 5.09, "1000 eV": 3.15}, "its_peak": {"eV": 84, "Å²": 9.96}, "BEB_rate_coefficient_for_Maxwellian_electrons_m³_per_s": {"kT = 2 eV": 3e-16, "kT = 3 eV": 2.1e-15, "kT = 5 eV": 1.3e-14, "kT = 10 eV": 6.6e-14}, "agreement": "Its first level, at 8.10 eV, is 1% below ωB97M-V's vertical ionisation energy. Its peak is 16% above that on Hartree–Fock's levels, and its rate at kT = 3 eV is 22% above theirs."}, "in_ωB97M-V": {"dipole_moment_D": 0.35, "mean_polarisability_Å³": 8.51}, "atoms_in_ωB97X-D3(BJ)_Å": "Zr 0.000 0.000 0.000; F 0.871 -1.115 -1.277; F -0.012 1.888 -0.260; Cl -1.047 -0.945 1.876", "run_times": ["ωB97X-D3(BJ) relaxations of a neutral species, with its vibrations, and its single points in four functionals and with spin–orbit coupling, and its ions at that structure, its Hartree–Fock orbitals and its dipole in small fields, in PySCF (4 atoms): 243 s on 4 vCPUs (AMD EPYC).", "ωB97X-D3(BJ) single points of a neutral and its cation, with the neutral's Hartree–Fock orbitals and G0W0 levels, in PySCF (4 atoms): 49 s on 4 vCPUs (AMD EPYC)."]}